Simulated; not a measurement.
{"formula": "C32H30Mn2N2O10", "space_group": "P-1", "property": "electric field gradients and quadrupole couplings", "method": {"name": "r²SCAN+rVV10", "program": "dft", "known_error": "In our tests on 74 crystals, none a known magnet or with a U, 83 quadrupole couplings lay typically 10% from the measured ones, but small ones can be far off, and in four salts with nearly degenerate d orbitals Fe's Mössbauer splittings were mostly 1.6 to 3 times too large."}, "notes": ["The gradients are for atoms at rest. Vzz is the tensor's principal value of largest size. A coupling is the size of eQVzz/h, for the isotope's tabulated quadrupole moment Q (Stone, IAEA, INDC(NDS)-0833, 2021). A site's number counts its element's sites in the structure's order.", "The gradients are those of the magnetic state, whose order, uneven filling of the orbitals or slight distortion can give a site a gradient or an asymmetry that the structure's symmetry forbids. Where it makes a site's atoms differ, the largest is given. An NQR line leaves out the hyperfine field of that order, which would split it.", "Our tests had no ²H, and no ¹⁴N in a molecule. Where water or a CH₃, NH₃ or NH₄ group turns, a measured coupling is an average, and can be far smaller.", "The remaining notes are on the crystal's structure and ground state.", "Without a U, the gap in r²SCAN+rVV10 of a compound with moments on an open d shell can be several times too narrow.", "r²SCAN+rVV10 can choose the wrong magnetic order, or give one to a crystal that really has none."], "caution": "Some of these results are doubtful; see the notes after them.", "structure": {"cell": {"a": 7.583, "b": 8.044, "c": 13.538, "alpha": 77.2, "beta": 74.75, "gamma": 63.5}, "sites": [["N", "2i", 0.0095, 0.1389, 0.3007], ["H", "2i", 0.0782, 0.4601, 0.5956], ["H", "2i", 0.1258, 0.3643, 0.937], ["H", "2i", 0.148, 0.9077, 0.7853], ["H", "2i", 0.1176, 0.0342, 0.0594], ["H", "2i", 0.1915, 0.3865, 0.7458], ["H", "2i", 0.1765, 0.4773, 0.4075], ["H", "2i", 0.2017, 0.6315, 0.9627], ["H", "2i", 0.1923, 0.1801, 0.3734], ["H", "2i", 0.3485, 0.7401, 0.3006], ["H", "2i", 0.3798, 0.9516, 0.9444], ["H", "2i", 0.4491, 0.6226, 0.0539], ["H", "2i", 0.4013, 0.1573, 0.568], ["H", "2i", 0.4706, 0.131, 0.2258], ["H", "2i", 0.4544, 0.3179, 0.5845], ["H", "2i", 0.4658, 0.348, 0.8052], ["Mn", "2i", 0.241, 0.8323, 0.5637], ["C", "2i", -0.0078, 0.0994, 0.2132], ["C", "2i", 0.0143, 0.3719, 0.8977], ["C", "2i", 0.0172, 0.2368, 0.5751], ["C", "2i", 0.0522, 0.3821, 0.7908], ["C", "2i", 0.0446, 0.585, 0.3781], ["C", "2i", 0.0888, 0.6079, 0.2615], ["C", "2i", 0.1418, 0.0671, 0.1267], ["C", "2i", 0.1687, 0.6258, 0.0462], ["C", "2i", 0.18, 0.1495, 0.3021], ["C", "2i", 0.2702, 0.6132, 0.2045], ["C", "2i", 0.3082, 0.6192, 0.0976], ["C", "2i", 0.3225, 0.0738, 0.1285], ["C", "2i", 0.3376, 0.1194, 0.2188], ["C", "2i", 0.4188, 0.6231, 0.2547], ["C", "2i", 0.4681, 0.5495, 0.6772], ["C", "2i", 0.4935, 0.0308, 0.0438], ["O", "2i", 0.1074, 0.7788, 0.4632], ["O", "2i", 0.1931, 0.1104, 0.5779], ["O", "2i", 0.378, 0.5276, 0.6169], ["O", "2i", 0.4559, 0.708, 0.6821], ["O", "2i", 0.487, 0.8085, 0.438]], "relaxed_in": "r²SCAN+rVV10", "starting_structure": "a measured one from the Crystallography Open Database"}, "values": {"sites": {"N": {"Vzz_1e21_V_per_m2": -7.51, "asymmetry": 0.19, "isotope": "14N", "quadrupole_coupling_size_MHz": 3.71, "highest_NQR_line_MHz": 2.96}, "H1": {"Vzz_1e21_V_per_m2": 2.67, "asymmetry": 0.02, "isotope": "2H", "quadrupole_coupling_size_MHz": 0.185, "highest_NQR_line_MHz": 0.139}, "H2": {"Vzz_1e21_V_per_m2": 2.88, "asymmetry": 0.06, "isotope": "2H", "quadrupole_coupling_size_MHz": 0.199, "highest_NQR_line_MHz": 0.152}, "H3": {"Vzz_1e21_V_per_m2": 2.8, "asymmetry": 0.08, "isotope": "2H", "quadrupole_coupling_size_MHz": 0.194, "highest_NQR_line_MHz": 0.149}, "H4": {"Vzz_1e21_V_per_m2": 2.91, "asymmetry": 0.08, "isotope": "2H", "quadrupole_coupling_size_MHz": 0.201, "highest_NQR_line_MHz": 0.155}, "H5": {"Vzz_1e21_V_per_m2": 2.82, "asymmetry": 0.08, "isotope": "2H", "quadrupole_coupling_size_MHz": 0.195, "highest_NQR_line_MHz": 0.15}, "H6": {"Vzz_1e21_V_per_m2": 2.71, "asymmetry": 0.01, "isotope": "2H", "quadrupole_coupling_size_MHz": 0.187, "highest_NQR_line_MHz": 0.141}, "H7": {"Vzz_1e21_V_per_m2": 2.87, "asymmetry": 0.05, "isotope": "2H", "quadrupole_coupling_size_MHz": 0.199, "highest_NQR_line_MHz": 0.152}, "H8": {"Vzz_1e21_V_per_m2": 2.82, "asymmetry": 0.06, "isotope": "2H", "quadrupole_coupling_size_MHz": 0.195, "highest_NQR_line_MHz": 0.15}, "H9": {"Vzz_1e21_V_per_m2": 2.67, "asymmetry": 0.05, "isotope": "2H", "quadrupole_coupling_size_MHz": 0.185, "highest_NQR_line_MHz": 0.141}, "H10": {"Vzz_1e21_V_per_m2": 2.82, "asymmetry": 0.08, "isotope": "2H", "quadrupole_coupling_size_MHz": 0.195, "highest_NQR_line_MHz": 0.15}, "H11": {"Vzz_1e21_V_per_m2": 2.85, "asymmetry": 0.07, "isotope": "2H", "quadrupole_coupling_size_MHz": 0.197, "highest_NQR_line_MHz": 0.151}, "H12": {"Vzz_1e21_V_per_m2": 3.39, "asymmetry": 0.13, "isotope": "2H", "quadrupole_coupling_size_MHz": 0.235, "highest_NQR_line_MHz": 0.184}, "H13": {"Vzz_1e21_V_per_m2": 2.81, "asymmetry": 0.07, "isotope": "2H", "quadrupole_coupling_size_MHz": 0.194, "highest_NQR_line_MHz": 0.149}, "H14": {"Vzz_1e21_V_per_m2": 2.89, "asymmetry": 0.15, "isotope": "2H", "quadrupole_coupling_size_MHz": 0.2, "highest_NQR_line_MHz": 0.157}, "H15": {"Vzz_1e21_V_per_m2": 2.72, "asymmetry": 0.05, "isotope": "2H", "quadrupole_coupling_size_MHz": 0.188, "highest_NQR_line_MHz": 0.144}, "Mn": {"Vzz_1e21_V_per_m2": 3.2, "asymmetry": 0.71, "Vzz_axis": "towards a neighbouring O", "isotope": "55Mn", "quadrupole_coupling_size_MHz": 25.5, "highest_NQR_line_MHz": 7.08}, "C1": {"Vzz_1e21_V_per_m2": 2.91, "asymmetry": 0.81}, "C2": {"Vzz_1e21_V_per_m2": 2.85, "asymmetry": 0.19}, "C3": {"Vzz_1e21_V_per_m2": 3.86, "asymmetry": 0.42}, "C4": {"Vzz_1e21_V_per_m2": 3.0, "asymmetry": 0.1}, "C5": {"Vzz_1e21_V_per_m2": -1.07, "asymmetry": 0.4}, "C6": {"Vzz_1e21_V_per_m2": 2.39, "asymmetry": 0.66}, "C7": {"Vzz_1e21_V_per_m2": 2.69, "asymmetry": 0.14}, "C8": {"Vzz_1e21_V_per_m2": 2.81, "asymmetry": 0.23}, "C9": {"Vzz_1e21_V_per_m2": 3.17, "asymmetry": 0.74}, "C10": {"Vzz_1e21_V_per_m2": 2.6, "asymmetry": 0.41}, "C11": {"Vzz_1e21_V_per_m2": 2.7, "asymmetry": 0.24}, "C12": {"Vzz_1e21_V_per_m2": 3.42, "asymmetry": 0.29}, "C13": {"Vzz_1e21_V_per_m2": 3.16, "asymmetry": 0.11}, "C14": {"Vzz_1e21_V_per_m2": -0.83, "asymmetry": 0.63}, "C15": {"Vzz_1e21_V_per_m2": 3.91, "asymmetry": 0.32}, "C16": {"Vzz_1e21_V_per_m2": 2.9, "asymmetry": 0.45}, "O1": {"Vzz_1e21_V_per_m2": -14.0, "asymmetry": 0.55, "isotope": "17O", "quadrupole_coupling_size_MHz": 8.67, "highest_NQR_line_MHz": 2.47}, "O2": {"Vzz_1e21_V_per_m2": -11.2, "asymmetry": 0.8, "isotope": "17O", "quadrupole_coupling_size_MHz": 6.95, "highest_NQR_line_MHz": 1.9}, "O3": {"Vzz_1e21_V_per_m2": 9.64, "asymmetry": 0.99, "isotope": "17O", "quadrupole_coupling_size_MHz": 5.97, "highest_NQR_line_MHz": 1.58}, "O4": {"Vzz_1e21_V_per_m2": -11.9, "asymmetry": 0.47, "isotope": "17O", "quadrupole_coupling_size_MHz": 7.38, "highest_NQR_line_MHz": 2.13}, "O5": {"Vzz_1e21_V_per_m2": -12.8, "asymmetry": 0.73, "isotope": "17O", "quadrupole_coupling_size_MHz": 7.93, "highest_NQR_line_MHz": 2.19}}}, "ground_state": {"method": "r²SCAN+rVV10", "program": "dft", "energy_above_hull_meV_per_atom": 156, "magnetic_order": "antiferromagnetic"}, "notes_on_the_results": {"notes": ["By Löwdin's projections, Mn's d orbitals hold 5.22 electrons, and dxy + dx²−y² − (dxz + dyz)/2 − dz² is +0.01, with z along the axis of Vzz. These counts move charge from anions to cations, so they compare only between sites with like neighbours, and to about 0.03 electron. A positive imbalance makes Vzz more positive, but uneven p orbitals, which aren't counted, often outweigh it.", "Where the asymmetry is near 1, Vzz's sign and axis say little.", "The remaining notes are on the crystal's structure and ground state.", "Its volume ends 6% smaller than in the measured structure from which it began. The calculation leaves out thermal and zero-point expansion."]}, "run_times": {"this_property": ["r²SCAN+rVV10 single point with electric field gradients (76 atoms, 60 k-points, spin-polarised): 3.3 min on 16 vCPUs (AMD EPYC).", "r²SCAN+rVV10 single point (76 atoms, 60 k-points, spin-polarised): 4.3 min on 16 vCPUs (AMD EPYC).", "Together these used 2.0 vCPU-hours."]}}